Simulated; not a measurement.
{"formula": "La5Mg4Zn4", "space_group": "I4/m", "property": "optical response and colour of a metal", "method": {"name": "r²SCAN", "program": "dft", "known_error": "In our tests on 21 metals, its reflectance near 633 nm missed the measured one by 4 percentage points in the median, but by 19 to 28 in copper, TiN and AuAl₂, and in an earlier test by 38 in VN."}, "notes": ["The spectrum is that of independent particles, without local fields or spin–orbit coupling. The free electrons' damping isn't calculated, but taken as 0.1 eV. The transitions between bands are smeared by 0.1 eV, and their lifetimes, which would smooth peaks and dips, are left out.", "A reflectance is a flat surface's at normal incidence, and the colour is that of its mirror reflection in daylight. They and ε are means over polarisations. The film is free-standing and has that mean ε, and the sunlight is AM1.5G. The sphere is far smaller than the wavelength, and a value for a range is a mean over photon energy.", "r²SCAN misplaces the f levels of La, so the transitions from or to them are unreliable.", "The lowest plasmon is taken as the first energy at which ε₁ rises through zero with an ε₂ under 2, or under 5 if that zero is sharp. The strongest peak of energy loss can lie far higher. Over 8 eV ε₁ often grazes zero, so the plasmon can be many eV wide, and another zero could have counted. Its energy hasn't been tested against measurement."], "values": {"unscreened_plasma_energy_of_free_electrons_eV": 2.29, "least_unscreened_plasma_energy_over_polarisations_eV": 2.22, "polarisation_of_plasmon_and_onset": "none, as they are those of the mean ε", "lowest_plasmon_eV": 11.43, "interband_onset_eV": null, "reflectance_percent": {"450 nm": 59, "550 nm": 64, "633 nm": 61, "650 nm": 61}, "permittivity_at_633_nm": {"ε1": -7.5, "ε2": 20}, "interband_ε2": {"0.5 eV": 90, "0.75 eV": 62, "1 eV": 44, "1.25 eV": 36, "1.5 eV": 26, "2 eV": 20, "3 eV": 9.1, "5 eV": 4.5}, "plasmonic_quality_−ε1/ε2_at_633_nm": 0.38, "colour_CIELAB": {"L*": 83, "a*": -2, "b*": 4, "C*": 4}, "sunlight_absorbed_by_an_opaque_piece_percent": 35, "daylight_through_a_10_nm_film_percent": 25, "width_of_hyperbolic_range_eV": 0.0, "absorption_of_a_small_sphere_in_water_um2_per_um3": {"400 to 700 nm": 20, "700 to 1350 nm": 4.8}, "mean_interband_ε2_from_800_to_2500_nm": 49}, "structure": {"cell": {"a": 12.092, "c": 4.688}, "sites": [["La", "2a", 0, 0, 0], ["La", "8h", 0.2893, 0.3628, 0], ["Mg", "8h", 0.1033, 0.5744, 0], ["Zn", "8h", 0.0531, 0.2585, 0]], "relaxed_in": "r²SCAN", "starting_structure": "a calculated one from the Alexandria database"}, "ground_state": {"method": "r²SCAN", "program": "dft", "energy_above_hull_meV_per_atom": 40, "magnetic_order": "none"}, "notes_on_the_results": {"notes": ["The free electrons' plasma energy is 2.29 eV (2.2 across c and 2.4 along c). With the transitions between bands, the lowest plasmon lies at 11.43 eV, where the mean ε₁ rises through zero and ε₂, with the free electrons' part, is 0.36.", "The mean ε₂ of the transitions between bands is already over 1 at 0.3 eV, the lowest energy that is looked at, so no onset is given. A clear window, in which it stays under 1 just above the plasmon, is looked for only where the plasmon lies under 5 eV.", "At 633 nm, by axis, ε is −11 + 22i across c and −1.1 + 16i along c. Depending on the polarisation, it reflects 66% across c and 52% along c, a contrast of 14 points.", "The absorption of a small sphere of it in water has no strong, clear peak between 0.5 and 5 eV, but rises to 115 μm² per μm³ by 5 eV. The sphere's plasmon needs ε₁ near −3.5 and a small ε₂.", "From 3.44 eV to 3.81 eV, ε₁ is negative for one polarisation and positive for another. But to count as hyperbolic it has to be larger in size than ε₂ in both, and no such range is 0.05 eV wide. Within that stretch it comes nearest at 3.68 eV, where ε is −6.3 + 6.9i across c and 0.73 + 8.5i along c."]}, "run_times": {"this_property": ["r²SCAN single point with independent-particle optics (13 atoms, 180 k-points, 90-point k-mesh for the optics, 226 bands, k·p interpolation between the k-points): 75 s on 4 vCPUs (AMD EPYC)."]}}